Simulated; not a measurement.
{"property": "adsorption energy", "adsorbate": "InMe2Cl", "adsorbate_name": "chlorodimethylindium", "adsorbate_formula": "C2H6ClIn", "surface": "bare Cu(111)", "series": ["Adsorption of compounds of In on bare Cu(111), changing the ligands", "Adsorption of the compounds MMe2Cl on bare Cu(111), changing the central atom M", "Adsorption of InMe2Cl on the metals, nitrides and oxides that meet in selective deposition, changing the surface"], "definition": "The energy of the slab with one adsorbate, less those of the relaxed clean slab and the free adsorbate, so that a negative one means binding. It has no zero-point, thermal or spin–orbit term.", "method": "Plane-wave PAW DFT, with a dipole correction and Gaussian smearing of 0.2 eV, extrapolated to none. r²SCAN+rVV10 relaxed the slabs at a cutoff of 570 eV with a shifted 2×2 mesh, and their energies are single points with a shifted 4×4 mesh. rev-vdW-DF2 and vdW-DF2 each relaxed the lowest structure and its references again, with no search of its own (so a looser form may be lower in it) and with the slab scaled to its own lattice, at 510 eV (570 for vdW-DF2). The free adsorbate is in a box, at Γ with 0.01 eV of smearing, relaxed from a conformer that the learned potential OrbMol chose. The DFT code's cutoffs are the middle of a smooth edge, and its single points have its search for lower electronic states. The slab's runs have no spin.", "slab": "The slab was cut from the bulk crystal, with 4 atomic layers. The lowest 2 are held at the bulk's places. Its cell has 64 Cu, and one adsorbate on one side, which is 1.14 per nm².", "search": "The learned potential PET-MAD with D3 and another learned potential proposed poses from 240 starts and 48 further moves. DFT took a few steps in 14 trials, and went on to relax 7. The search was for the whole molecule, and didn't look for its reactions, whose products may lie much lower. Starts were put in contact, so a barrier may lie between the gas and a structure here.", "known_errors": "Against 21 measured energies of atoms, CH₃, CO and NO on late transition metals, most at a higher coverage than ours, r²SCAN+rVV10 failed our check. It missed them by 0.55 eV on average (23% of their mean), always binding too strongly, and changes between like cases by 0.14 eV (38%). The other methods' errors in the energies were 20% in rev-vdW-DF2, 8% in vdW-DF2 and 8% in RPBE. For CO and NO alone r²SCAN+rVV10's error was 51%, and it put CO on another site on 4 of 5 metals where it is measured on top. None of those adsorbates had Cl or In. Against the RPA on its own structures, on Cu, Ru, Mo and TiN, r²SCAN+rVV10 bound molecules more strongly by 0.42 eV on average (44%, in 38 cases), and atoms and radicals by 0.45 eV (12%, in 17). rev-vdW-DF2 did so by 21% and 13%. In 70 random cases, two searches that were at least as thorough as this one differed by over 0.05 eV in five (by up to 1.2 eV, or about 50%), and in a sixth only one of them found a minimum with the molecule whole. So a lower structure is missed in a few per cent or more. In 25 cases, 1.3 to 2 times the area moved the energy by 0.02 eV on average (1%), and 0.19 at most. On ten metallic faces two more held layers moved CO's and O's energies by 0.06 eV on average (2%), and by 0.13 at most.", "notes": ["The energies count from a single molecule, but its vapour can be largely dimers or larger clusters, from which it would bind less strongly."], "outcome": "No start stayed whole when DFT relaxed it, even one that began with no bond to the surface, so there is no value for the whole adsorbate. The rest is for the lowest product of those starts or of the same at other sites, which needn't be the lowest that there is.", "energy_of_that_product_eV": {"r²SCAN+rVV10": -2.23, "rev-vdW-DF2": -1.67, "vdW-DF2": -0.72}, "in_r²SCAN+rVV10": {"geometry": {"about": "A bond here is a distance within 0.4 Å of the sum of two covalent radii, or 0.3 Å with H.", "binding": "It is split into CH3In (bonded to the surface's Cu), CH3 (bonded to the surface's Cu) and Cl (bonded to the surface's Cu). Within the adsorbate 1 In–C and 1 In–Cl bonds opened.", "bonds_to_the_surface": {"adsorbate In (which had bonds to 2 C and 1 Cl) to surface Cu": {"ang": [2.55, 2.57, 2.62], "bond_index_ICOBI": [0.34, 0.33, 0.32]}, "adsorbate Cl (which had bonds to 1 In) to surface Cu": {"ang": [2.37, 2.39, 2.4], "bond_index_ICOBI": [0.16, 0.15, 0.14]}, "adsorbate C (which had bonds to 3 H and 1 In) to surface Cu": {"ang": [2.2, 2.21, 2.22], "bond_index_ICOBI": [0.19, 0.19, 0.18]}}, "height_of_its_lowest_C_over_the_outermost_Cu_ang": 1.72, "its_most_changed_bonds_free_and_adsorbed_ang": {"C–H": [[1.089, 1.101], [1.088, 1.1], [1.09, 1.099], [1.089, 1.09]], "In–C": [[2.139, 2.15]]}, "largest_move_in_the_slab_but_for_H_ang": {"Cu": 0.1}}, "rVV10's_term_within_the_whole_eV": -0.59, "bader_charges_e": {"net_on_the_adsorbate's_atoms": -0.52, "at_its_closest_bonds_before_and_after": {"adsorbate In (which had bonds to 2 C and 1 Cl)": [1.31, 0.73], "adsorbate Cl (which had bonds to 1 In)": [-0.67, -0.58], "adsorbate C (which had bonds to 3 H and 1 In)": [-0.36, -0.41], "surface Cu": [-0.03, -0.12]}}, "dipole_of_the_free_adsorbate_debye": 3.9, "work_function_clean_and_covered_eV": [4.93, 4.19], "d_band_centre_of_the_clean_site_from_the_fermi_level_eV": {"Cu": -2.6}, "structure": {"about": "In Å, from the slab's nearest atom, with z along the outward normal.", "cell_ang": [[10.07, 0.0, 0.0], [-5.035, 8.721, 0.0], [0.0, 0.0, 27.0]], "adsorbate": ["In 6.35 -0.82 2.02", "C 1.27 0.68 1.67", "H 0.40 0.16 2.09", "H 1.28 1.68 2.12", "H 2.15 0.16 2.07", "C 6.24 -0.81 4.17", "H 5.30 -1.25 4.48", "H 7.07 -1.39 4.58", "H 6.30 0.22 4.53", "Cl 2.47 -2.89 1.84"], "nearest_atoms_of_the_slab": ["Cu 0.00 0.00 0.00", "Cu 2.50 0.03 -0.04", "Cu 1.25 2.15 0.01", "Cu 1.20 -2.22 -0.04", "Cu 3.82 -2.17 0.01", "Cu 2.51 -4.42 -0.01", "Cu 6.30 -2.24 -0.10", "Cu 7.57 -0.01 -0.09", "Cu 5.03 0.00 -0.09", "Cu 3.79 2.18 -0.09", "Cu -1.28 2.17 -0.09", "Cu 8.77 -2.20 -0.04", "Cu -0.04 -4.40 -0.09", "Cu 5.05 -4.41 -0.10", "Cu 6.28 2.14 -0.06", "Cu 2.51 4.33 -0.07", "Cu 1.26 0.70 -2.11"]}}, "as_the_other_functionals_relaxed_it": {"rev-vdW-DF2": {"lattice_longer_by_percent": 1.3, "bond_from_its_In_to_Cu_ang": 2.59}, "vdW-DF2": {"lattice_longer_by_percent": 5.4, "bond_from_its_C_to_Cu_ang": 2.04}}, "orbital_levels_from_the_vacuum_eV": {"about": "An empty level within 1.2 eV of the vacuum is left out.", "r²SCAN+rVV10": {"free_adsorbate": {"highest_filled": -6.61, "lowest_empty": -1.68}}}, "runs_below": "They are those on the slab with its adsorbate, and any that ran out of memory. The references' had like inputs, and are left out with their warnings. The first steps were stopped after six on purpose, which the DFT code can call a failure.", "run_times": ["relaxations with a learned potential, and not DFT (74 atoms): 26 s on one shared H100.", "search for poses with the learned potential PET-MAD-S 1.6.0 and D3 (74 atoms): 952 s on 16 vCPUs (AMD EPYC).", "r²SCAN+rVV10 first steps from several poses in the DFT code, 5 runs (74 atoms): 262 to 1,070 s each on 8 vCPUs (AMD EPYC).", "r²SCAN+rVV10 relaxation, 7 runs (74 atoms): 71 to 1,782 s each on 8 vCPUs (AMD EPYC, Intel Xeon).", "r²SCAN+rVV10 single point, 2 runs (74 atoms): 271 to 922 s each on 16 vCPUs (AMD EPYC, Intel Xeon).", "rev-vdW-DF2 relaxation (74 atoms): 123 s on 8 vCPUs (AMD EPYC).", "rev-vdW-DF2 single point (74 atoms): 74 s on 16 vCPUs (AMD EPYC).", "vdW-DF2 relaxation (74 atoms): 578 s on 8 vCPUs (AMD EPYC).", "vdW-DF2 single point (74 atoms): 101 s on 16 vCPUs (Intel Xeon)."]}